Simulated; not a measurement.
{"what": "The passage of one W atom through monolayer 1T-HfS₂ with no defect.", "series": ["Metals through monolayer 1T-HfS₂ with no defect (the metal changes)", "W through openings in monolayer 1T-HfS₂ (the opening changes)", "W through sheets with no defect (the sheet changes)"], "method": "Plane-wave PAW DFT in our DFT code, with a smooth cutoff about 330 eV, Gaussian smearing of 0.01 eV, a dipole correction and a search for lower electronic states at each minimum and top. Structures, and every value that names no other method, are from r²SCAN+rVV10 on Γ alone, at its own lattice constant. The values of HSE06+rVV10, rev-vdW-DF2, RPBE are single points at those structures, and not their own minima or saddles. HSE06's rVV10 has our DFT code's own fitted damping. RPBE has no dispersion. Each value under energies includes the change that r²SCAN+rVV10 gave on a Γ-centred 3×3 k-mesh. The periodic cell is neutral, with one guest, and the sheet free-standing, with no substrate, metal film or field. Energies are static, with no zero-point or thermal terms, and with collinear spin and no spin–orbit coupling.", "search": "The learned potential PET-MAD-S 1.6 proposed the structures: it dropped the atom on up to ten spots of each face (or of one, where they're alike) and put it at 16 random places in the sheet, all within 2.4 Å of the cell's middle, and relaxed 14 ways through, of which 3 had their minima relaxed in DFT. The minima and tops given here were then relaxed in r²SCAN+rVV10, with every atom free and the cell fixed, the tops by a climbing elastic band. The atom was also dropped on any of the usual sites that those lacked in r²SCAN+rVV10 itself. The path is the lowest over all those hops, which may be joined through copies by symmetry. Hops that looked far lower than the highest weren't climbed. No path was tried on which the atom stays behind in place of one of the sheet's, so a lower route may exist.", "lab_check": "The barriers are unchecked, as we found no measured one for a metal's passage through a known opening. Against related measurements, mostly on supported sheets or bulk crystals, r²SCAN+rVV10 missed two of our marks. Taking a top under the free atom's energy plus 0.3 eV as passable, it gave 4 of 5 reported outcomes (3 of them inferred with DFT's help), but not the only one that was blocked, Au at bilayer silica. For K on graphene it gave a binding 46% (0.46 eV) stronger, and a height just over 7% lower, than those on graphite, against marks of 25% and 7%. It met our marks on 6 bond lengths in graphene's holes (1.2% off on average; 4 are EXAFS fits of N-doped carbon powders) and on adatoms' sites and magnetism (5 of 6 right, but not Co's site).", "known_errors": "The search can miss a lower path or minimum. A second one, with other random starts and twice the effort, moved 5 of 58 random cases' barriers by over 0.1 eV: one down by 0.4 eV (53%), and four up by 8 to 14%. Another learned potential led DFT to a barrier over 0.1 eV lower in 2 of 27 (by 4 to 5%), and to such a deeper minimum in 1 of 28 (by 7% of its binding). Cells about twice as large moved 10 barriers by 0.05 eV on average (1.5% of their mean, but 45% of the smallest), and their binding energies by up to 7%, though the cases that depend most on the k-mesh weren't among them. In 4 cases VASP, on the same structures, differed by up to 0.02 eV in the barrier (at most 8%) and up to 0.13 eV in the binding energy (29% of that one).", "definitions": "A minimum counts if the guest has pulled none of the sheet's atoms from its place, or else only where no other was found. A landing is the lowest such one that an atom dropped from that side relaxed into, which can lie within the sheet, or at which the proposed paths stopped at over 1.9 Å from the middle on that side, if the way from there has the same top. A barrier is the path's top over that landing, so it leaves out the energy to get away again afterwards. The binding energy is the free atom's and the empty sheet's, less that of the deepest minimum that counts, which needn't lie on the path. A height is over the sheet's middle plane, as that lies about the atom. The solid metal is bcc W.", "doubts": ["Some of these results are doubtful; see the notes after them."], "empty_sheet": {"cell": "Hf16S32", "unstrained_lattice_constant_A": 3.633, "faces_are_alike": true, "widest_straight_channel_radius_to_the_nuclei_A": 1.21, "cell_moment_muB": {"r²SCAN+rVV10": 0.0, "HSE06+rVV10": 0.0, "rev-vdW-DF2": 0.0, "RPBE": 0.0}, "highest_filled_and_lowest_empty_level_from_the_upper_vacuum_eV": {"r²SCAN+rVV10": [-6.69, -5.09], "HSE06+rVV10": [-7.04, -4.94]}}, "free_atom_moment_muB": {"r²SCAN+rVV10": 6.0, "HSE06+rVV10": 6.0, "rev-vdW-DF2": 6.0, "RPBE": 6.0}, "energies": {"barrier_from_above_eV": {"r²SCAN+rVV10": 2.56, "HSE06+rVV10": 2.65, "rev-vdW-DF2": 2.23, "RPBE": 2.26}, "binding_energy_eV": {"r²SCAN+rVV10": 4.32, "HSE06+rVV10": 4.31, "rev-vdW-DF2": 5.17, "RPBE": 4.07}, "top_over_the_free_atom_eV": {"r²SCAN+rVV10": -1.76, "HSE06+rVV10": -1.67, "rev-vdW-DF2": -2.94, "RPBE": -1.81}, "deepest_minimum_over_the_solid_metal_eV": {"r²SCAN+rVV10": 4.04}, "top_over_the_solid_metal_eV": {"r²SCAN+rVV10": 6.6}}, "agreement": {"barrier_from_above": "The 4 functionals span 0.42 eV (16% of r²SCAN+rVV10's value), and agree on the sign.", "binding_energy": "The 4 functionals span 1.10 eV (25% of r²SCAN+rVV10's value), and agree on the sign.", "top_over_the_free_atom": "The 4 functionals span 1.27 eV (72% of r²SCAN+rVV10's value), and agree on the sign."}, "rates": {"about": "log₁₀ of the passages a second of an atom at the upper landing, by Arrhenius's law with an assumed, and not calculated, attempt frequency of 10¹³ per second. It leaves out getting away on the far side, and the atom's leaving by easier ways.", "at_100_C": {"r²SCAN+rVV10": -21.6, "HSE06+rVV10": -22.8, "rev-vdW-DF2": -17.1, "RPBE": -17.5, "spread_in_decades": 5.7}, "at_400_C": {"r²SCAN+rVV10": -6.2, "HSE06+rVV10": -6.8, "rev-vdW-DF2": -3.7, "RPBE": -3.9, "spread_in_decades": 3.1}}, "landing_from_above": {"height_A": 2.14, "nearest_neighbours_A": {"S": [2.3, 2.3, 2.3], "Hf": [2.9, 2.9, 2.9]}, "guest_hirshfeld_moment_muB": 0.0, "guest_bader_charge_e": 0.73, "largest_move_of_a_sheet_atom_A": 0.16, "cell_moment_muB": {"r²SCAN+rVV10": 0.0, "HSE06+rVV10": 0.0, "rev-vdW-DF2": 0.0, "RPBE": 0.0}, "highest_filled_and_lowest_empty_level_from_the_upper_vacuum_eV": {"r²SCAN+rVV10": [-5.79, -4.58], "HSE06+rVV10": [-6.04, -4.4]}}, "top_of_the_path": {"height_A": 0.0, "nearest_neighbours_A": {"S": [2.36, 2.36, 2.54, 2.54], "Hf": [2.56, 2.56, 2.97, 2.98]}, "guest_hirshfeld_moment_muB": 0.0, "guest_bader_charge_e": 0.56, "sheet_bonds_opened": ["Hf–S from 2.54 to 4.20 Å", "Hf–S from 2.54 to 4.20 Å"], "largest_move_of_a_sheet_atom_A": 1.2, "cell_moment_muB": {"r²SCAN+rVV10": 0.0, "HSE06+rVV10": 0.0, "rev-vdW-DF2": 0.0, "RPBE": 0.0}, "highest_filled_and_lowest_empty_level_from_the_upper_vacuum_eV": {"r²SCAN+rVV10": [-5.58, -4.98], "HSE06+rVV10": [-5.75, -4.85]}, "energy_of_bending_the_sheet_alone_eV": 4.8}, "path": {"about": "From above to below, in r²SCAN+rVV10, without the finer mesh. Energies count from the landing from above, and the images' include the smearing's entropy.", "steps": [{"minimum_eV": 0.0, "height_A": 2.14, "nearest_neighbours_A": {"S": [2.3, 2.3, 2.3], "Hf": [2.9, 2.9, 2.9]}}, {"hop": "not climbed, as it looked far lower than the highest"}, {"minimum_eV": 0.4, "height_A": 1.11, "nearest_neighbours_A": {"S": [2.38, 2.38, 2.48, 2.56, 2.77], "Hf": [2.65, 2.92, 2.92]}}, {"hop": "climbed", "top_eV": 2.39, "images_height_A": [1.11, 1.05, 0.52, 0.5, 0.0, -0.51, -0.55, -1.05, -1.11], "images_eV": [0.4, 0.91, 1.66, 2.12, 2.39, 2.1, 1.59, 0.89, 0.4], "images_cell_moment_muB": [0, 0, 0, 0, 0, 0, 0, 0, 0]}, {"minimum_eV": 0.4, "height_A": -1.11, "nearest_neighbours_A": {"S": [2.38, 2.38, 2.48, 2.56, 2.77], "Hf": [2.65, 2.92, 2.92]}}, {"hop": "not climbed, as it looked far lower than the highest"}, {"minimum_eV": 0.0, "height_A": -2.14, "nearest_neighbours_A": {"S": [2.3, 2.3, 2.3], "Hf": [2.9, 2.9, 2.9]}}], "higher_paths_tops_eV": [2.59, 2.7]}, "structures": {"about": "Cartesian positions in Å, from r²SCAN+rVV10, of the guest and of 24 of the sheet's atoms about its way.", "cell": [[14.533, 0.0, 0.0], [-7.267, 12.586, 0.0], [0.0, 0.0, 17.0]], "empty": ["Hf -0.91 1.57 0.00", "S 0.91 0.52 1.44", "S -0.91 -0.52 -1.44", "S -0.91 3.67 1.44", "S -2.72 2.62 -1.44", "Hf 0.91 -1.57 0.00", "S 2.73 -2.62 1.44", "S 0.91 -3.67 -1.44", "Hf 2.72 1.57 0.00", "S 4.54 0.53 1.44", "S 2.73 -0.52 -1.44", "Hf 0.91 4.72 0.00", "S 2.72 3.67 1.44", "S 0.91 2.62 -1.44", "Hf 4.54 -1.57 0.00", "S 4.54 2.62 -1.44", "S -4.54 -2.62 1.44", "Hf -4.54 1.57 0.00", "S -2.73 0.53 1.44", "S -4.54 -0.52 -1.44", "Hf -0.91 -4.72 0.00", "Hf -2.72 -1.57 0.00", "S -0.91 -2.62 1.44", "S -2.72 -3.67 -1.44"], "landing_from_above": ["W -0.91 -0.52 2.09", "Hf -0.91 1.49 0.00", "S 1.02 0.59 1.53", "S -0.91 -0.52 -1.57", "S -0.91 3.62 1.44", "S -2.71 2.62 -1.44", "Hf 0.84 -1.53 0.00", "S 2.68 -2.60 1.44", "S 0.91 -3.65 -1.44", "Hf 2.75 1.59 -0.09", "S 4.54 0.54 1.43", "S 2.71 -0.54 -1.44", "Hf 0.90 4.70 0.01", "S 2.74 3.66 1.43", "S 0.89 2.62 -1.44", "Hf 4.53 -1.57 0.01", "S 4.55 2.63 -1.47", "S -4.50 -2.60 1.44", "Hf -4.57 1.59 -0.09", "S -2.84 0.59 1.53", "S -4.53 -0.54 -1.44", "Hf -0.91 -4.75 -0.09", "Hf -2.65 -1.53 0.00", "S -0.91 -2.75 1.53", "S -2.73 -3.65 -1.44"], "top_of_the_path": ["W 0.00 0.00 0.00", "Hf -1.30 1.94 1.07", "S 0.84 0.84 2.04", "S -0.84 -0.84 -2.04", "S -0.96 4.18 1.95", "S -2.67 2.59 -0.95", "Hf 1.29 -1.94 -1.07", "S 2.67 -2.59 0.95", "S 0.96 -4.18 -1.95", "Hf 2.62 1.40 0.17", "S 4.51 0.32 1.42", "S 3.04 -0.37 -1.78", "Hf 0.88 4.71 0.21", "S 2.72 3.62 1.54", "S 0.50 2.31 -0.92", "Hf 4.65 -1.62 -0.25", "S 4.42 2.59 -1.30", "S -4.42 -2.59 1.30", "Hf -4.65 1.62 0.25", "S -3.04 0.37 1.78", "S -4.51 -0.32 -1.42", "Hf -0.87 -4.71 -0.21", "Hf -2.62 -1.40 -0.17", "S -0.50 -2.31 0.92", "S -2.72 -3.62 -1.54"]}, "notes_on_the_results": {"doubts": ["The finer k-mesh moved r²SCAN+rVV10's binding energy from 4.74 to 4.32 eV, so it probably depends on the cell's size too."]}, "run_times": ["relaxation with r²SCAN+rVV10 in our DFT code (3 atoms): 8 s on 8 vCPUs (AMD EPYC).", "starting structures, relaxed by the learned potential PET-MAD-S 1.6 (48 atoms): 26 s on 4 vCPUs (AMD EPYC).", "r²SCAN+rVV10 relaxations in our DFT code, with searches for lower electronic states, 12 runs (48 to 49 atoms): 41 to 310 s each on 16 vCPUs (AMD EPYC, Intel Xeon).", "a search for resting places and paths, by the learned potential PET-MAD-S 1.6 (49 atoms): 803 s on 8 vCPUs (AMD EPYC).", "r²SCAN+rVV10 climbing elastic band in our DFT code, with a search for lower electronic states at its top, 4 runs (49 atoms): 353 to 528 s each on 16 vCPUs (AMD EPYC).", "single points in our DFT code, with searches for lower electronic states, by r²SCAN+rVV10, rev-vdW-DF2, RPBE, 4 runs (1 to 49 atoms): 25 to 1,440 s each on 16 vCPUs (AMD EPYC).", "HSE06+rVV10 single point in our DFT code, started from r²SCAN+rVV10's, with searches for lower electronic states, 4 runs (1 to 49 atoms): 11 to 37 s each on one H200.", "single points in our DFT code, with searches for lower electronic states, by r²SCAN+rVV10 (48 atoms): 34 s on 16 vCPUs (AMD EPYC).", "r²SCAN+rVV10 relaxation of the solid metal in our DFT code (1 atoms): 11 s on 8 vCPUs (AMD EPYC)."]}